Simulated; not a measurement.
{"property": "capture of carriers at a defect's level", "host": "Hf₀.₅Zr₀.₅O₂ in hafnia's polar orthorhombic form, with Hf and Zr in alternate (001) planes", "formula": "HfZrO4", "space_group": "Pc", "defect": "Ga on a site of Hf next to Ga on a site of Hf", "symbol": "Ga_Hf–Ga_Hf", "level": "(+1/0)", "series": ["Capture at the levels of Ga_Hf–Ga_Hf in Hf₀.₅Zr₀.₅O₂ in hafnia's polar orthorhombic form, with Hf and Zr in alternate (001) planes", "Capture at the (+1/0) level of Ga_Hf in Hf₀.₅Zr₀.₅O₂ in hafnia's polar orthorhombic form, with Hf and Zr in alternate (001) planes, alone and with a neighbouring defect"], "method": "Every value is calculated by DFT, and not measured, in our plane-wave PAW DFT code. Each is under its method's name: the screened hybrid HSE06; DD-r²SCAN, which is r²SCAN with a share of 1/ε∞ = 0.205 of unscreened exact exchange; the middle-range hybrid HISS; or plain r²SCAN, whose gap is too narrow. The cell has 144 sites, on r²SCAN's lattice, with one mean-value k-point and smooth cutoffs centred on 510 eV (HSE06 and HISS) and 540 eV (DD-r²SCAN and r²SCAN). Each charge's start came from a search of many sites, shapes and spins in r²SCAN and HSE06, on an earlier build. HSE06 relaxed those starts. To find two states that a downhill path joins, one charge's structure is then given the other charge and relaxed. Each method relaxed both states at those spins, and followed each along the line through the minima, with closed shells kept unpolarised. Lower electronic states were searched for at both minima's structures, and not at the other points. The points take a looser SCF tolerance than the default, which moved a test's energy by under 0.2 meV. Where the carrier leaves its orbital on the defect, the difference of the two curves is extended as a straight line. Levels have Kumagai and Oba's correction (Phys. Rev. B 89, 195205), and count from that method's own band edges. The ions beyond the cell are added, as a second vibration that a point charge displaces, to the relaxation energies, Huang–Rhys factors, light, barriers and cross-sections. Cross-sections follow Alkauskas, Yan and Van de Walle (Phys. Rev. B 90, 075202), on each method's anharmonic curves. All take HSE06's electron–phonon coupling with the bands within 26 meV of the edge, uncorrected for the cell's charge, and a point charge's Sommerfeld factor at HSE06's harmonic mean mass. That analysis is by our own code. There is no spin–orbit coupling, dispersion term, vibrational entropy or narrowing of the gap by vibrations.", "lab_check": {"result": "This kind missed most of the marks that were set before it was compared with measurements. Only its levels passed. The figures are HSE06's, mostly for Si, Ge and GaN, and no gate oxide or silicon nitride was checked.", "levels": "Passed in HSE06 and DD-r²SCAN, and missed in the other two. 55 of 57 were found, and missed by 0.13 eV on average (10% of the gap), and by up to 0.67. DD-r²SCAN's missed by 0.13, HISS's by 0.18 and r²SCAN's by 0.28. Differences within a host missed by 0.14 eV, which is 90% of their mean size, though those over 0.2 eV had the right sign in 93% of pairs. The only three in oxides (Ga₂O₃ and ZnO) were all about 0.4 eV too shallow (34 to 71% of their depth). HSE06's gaps of GaN and AlN are 8% too narrow, and the other hybrids' 5 to 16% too wide. Oxides' gaps may be further off.", "relaxation_energies": "Missed. 20 were too large by 0.17 eV on average (53% of the measured mean), as an offset and not a factor, and the other hybrids' were larger still. In GaN about 0.07 eV of that comes from how the measured ones are defined. Changes within a host were good to 28%, and those over 0.1 eV had the right sign in 96% of pairs. Ten phonon energies were 37% too low, largely as they leave out the ions beyond the cell.", "light": "Missed. All 16 energies were too low, by 0.45 eV on average (17%; DD-r²SCAN's missed by 12% and HISS's by 11%) and by up to 1.3 in ZnO, though changes over 0.2 eV within a host all had the right sign. Ten widths in GaN were within 11% on average, but their order was unreliable.", "cross_sections": "Missed badly. 30 of 44 got a value. The 16 that release under three times their relaxation energy were off by a median factor of 10, and by up to 10⁵. The other 14 were off by a median factor of about 6,000, and by up to 10¹⁰ or more, nearly all too low, as were all 7 at attractive centres.", "barriers": "Missed. The cross-sections' own had a value for only 11, which missed by 0.02 eV on average, or as much as their size. Of the 16 classical barriers on the curves, 8 were under 0.1 eV, and the rest were 0.12 to 2.3 eV. So a high barrier or a small cross-section here doesn't show that the real capture is slow."}, "known_error": "A random sample, of 69 levels of 25 defects, was repeated in HSE06 in a cell about twice as large, at one k-point. In gaps over 2 eV the levels moved by 0.3% of the gap on average, the relaxation energies by 1.5% of their mean and the barriers by 5% of theirs. In narrower gaps those were 1.3%, 7% and 27%, the last mostly in a few cases. Cross-sections typically moved under twofold, but at worst by over 10⁵ (in Ge). By the later, fuller set of those repeats, about one in nine distances between the minima, and one in seven Huang–Rhys factors, moved by 10% or more. Searching 26 crossings in all coordinates changed their barriers by about 20% of their mean, and lowered 5 by over 0.1 eV. In a small cell, VASP's HSE06 repeated 172 sums of the two relaxation energies to 0.3% of their mean in the wider gaps, and to 0.5% in the narrower. In one more it ended in another electronic state, and was 55% higher. A barrier that rests on an extended curve is rough. Searching 61 defects again, with three times the random moves, found a lower state at 7 of their 183 stable charges (4%).", "definitions": "Q is the mass-weighted distance along the straight line from the higher charge's minimum (x = 0) to the lower's (x = 1). A charge's relaxation energy is its energy at the other's structure above its own minimum. Its phonon energy is from the cell's curvature along Q about that minimum, and its Huang–Rhys factor counts the phonons in its relaxation. A barrier on the curves is the least classical energy at which the two states meet, with the carrier at its band's edge. Tunnelling or a crossing off the line can make a real activation energy far lower, and a repulsive centre's field adds to it. Marcus's is (released − λ)²/4λ, for the mean relaxation energy λ, where the two are within twofold. A capture is inverted if it releases more than the final charge's relaxation energy. Light's energies are vertical ones, between the level and that band's edge. They're given where they lie in the gap and both charges keep the carrier on the defect, and don't show that it glows. A width is at half height, for a Gaussian. It takes one vibration along the line for all those in the cell, and so is narrower than they would give wherever soft and stiff ones both take part. A cross-section is for direct capture by many phonons alone, into one final structure, and is the coefficient over √(3kT/m), with the density-of-states mass. It leaves out capture through excited or hydrogen-like states, other vibrations, Auger capture and light, so a real one can be far larger. The carrier is taken to be in its band, though many oxides trap holes by themselves. A host's atom between the sites, with an empty site beside it, has sometimes just swung aside by about 1 Å, with its bonds whole. A small v is a vacancy.", "notes_with_values_in_HSE06_unless_they_name_another_method": ["In this host HSE06 traps a hole with no defect, about 0.35 eV from its band's edge. So a defect binds one only by as much as its level is deeper than that.", "Some of these results are doubtful; see the notes after them."], "band_gap_eV": {"HSE06": 5.62, "DD-r²SCAN": 6.33, "HISS": 6.49, "r²SCAN": 4.47}, "level_above_valence_band_eV": {"HSE06": 0.63, "DD-r²SCAN": 1.07, "HISS": 1.2, "r²SCAN": -0.06}, "distance_between_the_minima_u½Å": {"HSE06": 3.51, "DD-r²SCAN": 3.62, "HISS": 3.77, "r²SCAN": 2.94}, "longest_move_of_an_atom_Å": {"HSE06": 0.28, "DD-r²SCAN": 0.29, "HISS": 0.31, "r²SCAN": 0.23}, "part_of_each_relaxation_energy_from_ions_beyond_the_cell_eV": 0.29, "states": [{"charge": 1, "net_spin_μB": 1, "structure_in_HSE06": "One O lies between the sites, with 1 O at 1.45 Å, 1 Ga at 1.91 Å and 1 Zr at 2.30 Å. One Ga lies 0.40 Å from a 7-fold site of Hf, with 5 O at 1.86 to 2.03 Å. One Ga lies on a 7-fold site of Hf, with 5 O at 1.88 to 2.07 Å. A 3-fold site of O is empty, 1.10 Å from the O, 2.39 Å from the Ga and 2.31 Å from the Ga.", "relaxation_is_a_rough_one_from_an_extended_curve_in": "HSE06, DD-r²SCAN and r²SCAN", "relaxation_energy_eV": {"HSE06": 1.19, "DD-r²SCAN": 1.35, "HISS": 1.51, "r²SCAN": 0.92}, "phonon_energy_meV": {"HSE06": 27, "DD-r²SCAN": 27, "HISS": 28, "r²SCAN": 23}, "Huang_Rhys_factor": {"HSE06": 37.0, "DD-r²SCAN": 42.0, "HISS": 47.0, "r²SCAN": 31.0}}, {"charge": 0, "net_spin_μB": 0, "structure_in_HSE06": "One O lies between the sites, with 1 O at 1.45 Å, 1 Ga at 1.91 Å and 1 Zr at 2.29 Å. One Ga lies 0.40 Å from a 7-fold site of Hf, with 5 O at 1.86 to 2.03 Å. One Ga lies on a 7-fold site of Hf, with 6 O at 1.89 to 2.45 Å. A 3-fold site of O is empty, 1.11 Å from the O, 2.40 Å from the Ga and 2.29 Å from the Ga.", "relaxation_energy_eV": {"HSE06": 1.41, "DD-r²SCAN": 1.47, "HISS": 1.58, "r²SCAN": 1.14}, "phonon_energy_meV": {"HSE06": 30, "DD-r²SCAN": 30, "HISS": 30, "r²SCAN": 30}, "Huang_Rhys_factor": {"HSE06": 41.0, "DD-r²SCAN": 43.0, "HISS": 47.0, "r²SCAN": 31.0}}], "electron_capture": {"reaction": "Ga_Hf–Ga_Hf(+1) + e⁻ → Ga_Hf–Ga_Hf(0)", "centre": "attractive", "energy_released_eV": {"HSE06": 4.99, "DD-r²SCAN": 5.26, "HISS": 5.29, "r²SCAN": 4.53}, "barrier_on_the_curves_eV": {"HSE06": "over 2.5", "DD-r²SCAN": "over 2.5", "HISS": "over 2.5", "r²SCAN": "over 2.5"}, "Marcus's_barrier_eV": {"HSE06": "over 2.5", "DD-r²SCAN": "over 2.5", "HISS": 2.28, "r²SCAN": "over 2.5"}, "emitted_light_eV": {"HSE06": 3.58, "DD-r²SCAN": 3.79, "HISS": 3.71, "r²SCAN": 3.39}, "its_width_at_0_K_eV": {"HSE06": 0.54, "DD-r²SCAN": 0.54, "HISS": 0.55, "r²SCAN": 0.53}, "doubts_on_the_cross_section": "In HSE06 the capture releases over three times its relaxation energy, where one vibration gives far too little, and other routes usually take over. An attractive centre often captures much faster through its hydrogen-like states.", "direct_multiphonon_cross_section_at_300_K_cm²": {"HSE06": "under 1e-24", "DD-r²SCAN": "under 1e-24", "HISS": "under 1e-24", "r²SCAN": "under 1e-24"}, "in_HSE06": {"coupling_eV_per_u½Å": 0.012, "coupling_taken_at": "Ga_Hf–Ga_Hf(+1)", "Sommerfeld_factor_at_300_K": 9.2}}, "hole_capture": {"reaction": "Ga_Hf–Ga_Hf(0) + h⁺ → Ga_Hf–Ga_Hf(+1)", "centre": "neutral", "energy_released_eV": {"HSE06": 0.63, "DD-r²SCAN": 1.07, "HISS": 1.2, "r²SCAN": -0.06}, "barrier_rests_on_an_extended_curve_in": "HSE06, DD-r²SCAN and r²SCAN", "barrier_on_the_curves_eV": {"HSE06": 0.08, "DD-r²SCAN": 0.02, "HISS": 0.02}, "Marcus's_barrier_eV": {"HSE06": 0.08, "DD-r²SCAN": 0.02, "HISS": 0.02, "r²SCAN": 0.29}, "absorbed_light_that_frees_the_carrier_eV": {"HSE06": 2.04, "DD-r²SCAN": 2.54, "HISS": 2.78, "r²SCAN": 1.08}, "direct_multiphonon_cross_section_at_300_K_cm²": {"HSE06": 9.9e-16, "DD-r²SCAN": 9.7e-15, "HISS": 9.4e-15, "r²SCAN": 2.4e-19}, "its_range_among_the_hybrids_in_decades": 1.0, "in_HSE06": {"coupling_eV_per_u½Å": 0.022, "coupling_taken_at": "Ga_Hf–Ga_Hf(+1)", "Sommerfeld_factor_at_300_K": 1.0, "coefficient_at_300_K_cm³_per_s": 7.3e-09, "cross_section_cm²": {"150 K": 5.1e-16, "450 K": 1.4e-15}, "its_activation_energy_near_300_K_eV": 0.02}}, "agreement_between_methods": {"the_level_lies": {"in the gap's lower half": "HSE06, DD-r²SCAN and HISS", "outside the gap": "r²SCAN"}, "the_lower_barrier_on_the_curves_is": {"the hole's": "HSE06, DD-r²SCAN, HISS and r²SCAN"}, "the_electron's_capture_is": {"inverted": "HSE06, DD-r²SCAN, HISS and r²SCAN"}, "the_hole's_capture_is": {"not inverted": "HSE06, DD-r²SCAN, HISS and r²SCAN"}, "range_of_λ_among_the_hybrids_as_percent_of_its_mean": 17}, "atoms_in_HSE06": {"orbital_that_takes_the_carrier": "By Löwdin's projections at x = 0.5 and one k-point, which can make like atoms differ, it has 72% on O8 (mostly p), and 4% on the half of the atoms that is furthest from the defect.", "bonds_and_near_distances_that_change_most_Å_from_+1_to_0": ["O11–Ga2 2.070 → 2.400", "O8–Hf1 2.475 → 2.219", "Zr2–O8 2.353 → 2.150", "Zr2–O13 2.200 → 2.325", "O8–Ga2 2.003 → 1.888", "Hf1–O14 2.050 → 2.125"], "columns": "atom | place at x = 0, in Å from the defect's middle | move to x = 1, in Å | moments at x = 0 and 1, in μB | Bader charges likewise", "nearest_atoms": ["O1 | 0.97 -0.08 -0.55 | 0.00 -0.01 0.00 | 0.00 0.00 | -0.70 -0.70", "Ga1 | 0.90 -1.66 0.53 | 0.01 0.00 0.01 | 0.00 0.00 | 2.04 2.04", "Ga2 | -1.81 1.46 0.49 | -0.15 -0.20 -0.11 | 0.01 0.00 | 2.03 2.01", "O2 | 2.42 -0.16 -0.64 | 0.00 0.00 -0.01 | 0.00 0.00 | -0.77 -0.77", "O3 | -0.51 -2.44 1.47 | 0.00 0.00 0.00 | 0.00 0.00 | -1.36 -1.36", "O4 | -3.17 2.30 1.47 | 0.00 -0.03 -0.03 | 0.00 0.00 | -1.36 -1.37", "O5 | -1.22 0.25 1.88 | -0.01 0.03 0.03 | 0.03 0.00 | -1.34 -1.35", "O6 | -0.80 2.31 -0.92 | -0.05 -0.07 0.02 | 0.00 0.00 | -1.38 -1.38", "O7 | 2.11 -2.81 1.56 | 0.01 0.00 0.01 | 0.00 0.00 | -1.38 -1.38", "O8 | -2.54 -0.15 -0.46 | -0.09 -0.15 -0.02 | 0.83 0.00 | -0.81 -1.37", "O9 | 1.39 -0.45 2.07 | 0.00 0.00 0.00 | 0.00 0.00 | -1.35 -1.36", "O10 | 1.83 -2.67 -0.96 | 0.01 0.00 0.00 | 0.00 0.00 | -1.38 -1.38", "O11 | -0.54 2.68 1.57 | 0.03 0.04 0.04 | 0.00 0.00 | -1.38 -1.36", "Zr1 | 0.58 1.29 -2.35 | -0.01 -0.01 0.01 | 0.00 0.00 | 2.74 2.74", "Zr2 | -2.09 -1.44 -2.38 | -0.04 0.06 0.11 | 0.00 0.00 | 2.72 2.73", "O12 | -5.28 0.27 -0.49 | -0.06 0.02 0.01 | 0.03 0.00 | -1.37 -1.38", "Hf1 | -4.52 -1.41 0.31 | 0.10 0.06 -0.04 | 0.00 0.00 | 2.77 2.78", "O13 | -0.53 -2.41 -3.59 | 0.01 0.00 0.00 | 0.00 0.00 | -1.38 -1.38", "O14 | -5.81 -2.43 1.54 | 0.03 0.02 -0.02 | 0.00 0.00 | -1.38 -1.39"]}, "curves_in_HSE06": {"columns": "x | Q in u½Å | the cell's energy in eV above its own minimum, of Ga_Hf–Ga_Hf(+1) | of Ga_Hf–Ga_Hf(0). Brackets mark a point that the curve leaves out, as one charge's electrons are changing their state there or before it, and a dash one that wasn't obtained.", "points": ["-1.35 | -4.75 | 2.663 | 6.366", "-1.05 | -3.69 | 1.445 | 4.636", "-0.72 | -2.54 | 0.630 | 3.224", "-0.37 | -1.31 | 0.155 | 2.058", "0.00 | 0.00 | 0.000 | 1.124", "0.25 | 0.88 | 0.064 | 0.651", "0.50 | 1.76 | 0.247 | 0.300", "0.75 | 2.63 | 0.524 | 0.078", "1.00 | 3.51 | (0.723) | 0.000", "1.34 | 4.70 | (0.867) | 0.159", "1.65 | 5.79 | (1.309) | 0.623", "1.95 | 6.86 | (2.087) | 1.426", "2.25 | 7.91 | (3.264) | 2.629"]}, "host_crystal": {"primitive_cell_Å": ["0.0000 5.0511 0.0000", "-0.0077 0.0000 5.0781", "5.2654 0.0000 -0.0080"], "supercell_matrix": [[-2, 1, -1], [1, -2, -1], [-1, -2, 1]], "nearest_image_Å": 12.5, "means_over_directions_in_r²SCAN": {"optical_permittivity": 4.88, "static_permittivity": 23.6, "mean_longitudinal_optical_phonon_meV": 83}, "masses_of_one_band_and_valley_in_HSE06": {"electron": {"density_of_states": 1.8, "harmonic_mean": 1.8}, "hole": {"density_of_states": 2.5, "harmonic_mean": 1.7}}}, "notes_on_the_results": {"notes_with_values_in_HSE06_unless_they_name_another_method": ["The search for starts, in HSE06 or r²SCAN, met a state well under its own lowest Ga_Hf–Ga_Hf(+1), at this charge or another, in which the host had rearranged further or another defect had formed. That state wasn't taken as a start.", "In r²SCAN the level lies outside the gap, so one of the two charges would give up its carrier to a band.", "With no defect, this host traps two holes in HSE06 as an O–O bond, and this level is little deeper than that, if at all. "]}, "run_times": ["HSE06 relaxation and search for lower electronic states in our DFT code, 3 runs (144 atoms): 30 to 37 s each on one H100.", "HSE06 in our DFT code: both charges' relaxations, the points of both curves, and the searches for lower electronic states (144 atoms): 265 s on one H100.", "HSE06 relaxation of the perfect supercell, and band edges in the primitive cell, in our DFT code (144 atoms): 24 s on one H200.", "HSE06 electron–phonon couplings with the band edges in our DFT code (144 atoms): 104 s on one H100.", "DD-r²SCAN in our DFT code: both charges' relaxations, the points of both curves, and the searches for lower electronic states (144 atoms): 297 s on one H100.", "DD-r²SCAN relaxation of the perfect supercell, and band edges in the primitive cell, in our DFT code (144 atoms): 24 s on one H200.", "HISS in our DFT code: both charges' relaxations, the points of both curves, and the searches for lower electronic states (144 atoms): 340 s on one H100.", "HISS relaxation of the perfect supercell, and band edges in the primitive cell, in our DFT code (144 atoms): 34 s on one H200.", "r²SCAN in our DFT code: both charges' relaxations, the points of both curves, and the searches for lower electronic states (144 atoms): 2,215 s on 32 vCPUs (Intel Xeon Platinum 8259CL).", "r²SCAN relaxation of the perfect supercell, and band edges in the primitive cell, in our DFT code (144 atoms): 17 s on 32 vCPUs (AMD EPYC)."]}